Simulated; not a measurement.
{"formula": "TbPdZn", "space_group": "P-62m", "property": "electric field gradients and quadrupole couplings", "method": {"name": "r²SCAN", "program": "our DFT code", "known_error": "In our tests on 74 crystals, 83 quadrupole couplings of various elements lay typically 10% from the measured ones, and within 25% four times in five, though small ones can be far off."}, "notes": ["The gradients are for atoms at rest. Vzz is the tensor's principal value of largest size. A coupling is the size of eQVzz/h, for the isotope's tabulated quadrupole moment Q (Stone, IAEA, INDC(NDS)-0833, 2021). A site's number counts its element's sites in the structure's order.", "In our tests on five metals of lanthanides with 4f in the core, each relaxed in both codes, our DFT code's and VASP's gradients at atoms other than the lanthanide and Pt differed by up to a quarter, and small ones and their asymmetries by more.", "Any hyperfine field from the 4f moments of Tb is left out.", "The remaining notes are on the crystal's structure and ground state.", "A real form can lie above another if it is made at high pressure or temperature. DFT can also misrank two forms, as r²SCAN puts rutile above anatase, and hcp Co above bcc.", "Tb is calculated as trivalent, with its 4f electrons held in the core, so their moment and levels are left out. Its PAW file is pslibrary's, regenerated with an added f projector that was set by agreement with VASP."], "caution": "Some of these results are doubtful; see the notes after them.", "values": {"sites": {"Tb": {"Vzz_1e21_V_per_m2": null}, "Pd1": {"Vzz_1e21_V_per_m2": null}, "Pd2": {"Vzz_1e21_V_per_m2": 12.3, "asymmetry": 0.0, "isotope": "105Pd", "quadrupole_coupling_size_MHz": 196, "highest_NQR_line_MHz": 58.7}, "Zn": {"Vzz_1e21_V_per_m2": 1.16, "asymmetry": 0.94, "Vzz_axis": "at right angles to c", "isotope": "67Zn", "quadrupole_coupling_size_MHz": 3.42, "highest_NQR_line_MHz": 0.912}}}, "structure": {"cell": {"a": 7.26, "c": 3.84}, "sites": [["Tb", "3f", 0.4059, 0, 0], ["Pd", "1a", 0, 0, 0], ["Pd", "2d", "1/3", "2/3", 0.5], ["Zn", "3g", 0.7514, 0, 0.5]], "relaxed_in": "r²SCAN", "starting_structure": "a calculated one from the Materials Project"}, "ground_state": {"method": "r²SCAN", "program": "our DFT code", "energy_above_hull_meV_per_atom": 10, "magnetic_order_without_4f_moments": "none"}, "notes_on_the_results": {"notes": ["In 10²¹ V/m², Vzz comes out as −1.9 (asymmetry 0.18) at Tb. That isn't given as a value, since the 4f electrons are frozen as a round shell, which leaves out their own gradient.", "In 10²¹ V/m², Vzz comes out as −0.09 (asymmetry 0.00) at Pd1. That isn't given as a value, since it changes much with the k-points.", "The gradient at Pd2 is what is left of large parts that cancel. In our repeats of gradients over 0.3 × 10²¹ V/m² that passed our other checks, our DFT code's and VASP's sizes differed by over a quarter at 3 of 36 sites of Pd and 12 of 55 of Pt.", "At Pd2, a coarser mesh of k-points may change the gradient by up to a quarter, or by 0.04 × 10²¹ V/m² where it is small.", "Where the asymmetry is near 1, Vzz's sign and axis say little.", "The remaining notes are on the crystal's structure and ground state.", "The crystal lies 10 meV per atom above another structure of this formula, one built by analogy with a form of YPdZn, in space group Pnma."]}, "run_times": {"this_property": ["Our DFT code, r²SCAN single point with electric field gradients (9 atoms, 3,024 k-points): 21 s on 16 vCPUs (AMD EPYC).", "Our DFT code, r²SCAN single point with electric field gradients (9 atoms, 1,377 k-points): 29 s on 4 vCPUs (AMD EPYC).", "Together these used 7.5 vCPU-minutes."]}}